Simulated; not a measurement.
{"formula": "MgTa2(P2O7)3", "space_group": "P2_1/c", "property": "spin–orbit splittings at the band edges", "method": {"name": "r²SCAN with spin–orbit coupling", "program": "dft", "known_error": "In our tests on 11 semiconductors with no atom heavier than tellurium, r²SCAN's split-off energies were typically 5% under the measured ones (in Carrier and Wei, arXiv:cond-mat/0403409), while its gaps are usually too narrow, and its spin splittings have had only one test against measurement (Sakano et al., arXiv:1205.3005)."}, "notes": ["The bands, and so the gap, were made self-consistent with spin–orbit coupling, with no atom moved.", "The crystal has an inversion, which with time reversal keeps every level twofold, so no band's spins are split.", "Coordinates of k are in the reciprocal axes of the conventional cell.", "The remaining notes are on the crystal's structure and ground state.", "In a wide-gap oxide of Ti, V, Nb, Ta, Mo or W, the gap in r²SCAN is typically 0 to 15% below the measured edge of absorption, by our tests.", "With spin–orbit coupling a gap in r²SCAN is usually too narrow, so it needn't be nearer the real one than the gap without."], "caution": "The crystal's structure or ground state is in some doubt; see the notes after the results.", "structure": {"cell": {"a": 6.541, "b": 7.945, "c": 16.662, "beta": 112.23}, "sites": [["Mg", "2a", 0, 0, 0], ["Ta", "4e", 0.2964, 0.0217, 0.3333], ["P", "4e", 0.1782, 0.6036, 0.3384], ["P", "4e", 0.2053, 0.1165, 0.5181], ["P", "4e", 0.4479, 0.6076, 0.6649], ["O", "2c", 0, 0, 0.5], ["O", "4e", -0.0048, 0.0756, 0.2544], ["O", "4e", 0.135, 0.5056, 0.405], ["O", "4e", 0.168, 0.2155, 0.0466], ["O", "4e", 0.2025, 0.7048, 0.8542], ["O", "4e", 0.2403, 0.1117, 0.4316], ["O", "4e", 0.2705, 0.6317, 0.5795], ["O", "4e", 0.3653, 0.5753, 0.7386], ["O", "4e", 0.3882, 0.2441, 0.3072], ["O", "4e", 0.4062, 0.5554, 0.3305], ["O", "4e", 0.3989, 0.0232, 0.5866]], "relaxed_in": "r²SCAN", "starting_structure": "a guess, made by putting other elements into another crystal's structure, and relaxing or resizing it with learned potentials"}, "values": {"r²SCAN_gap_without_the_coupling_eV": 4.16, "r²SCAN_gap_with_the_coupling_eV": 4.05, "valence_top_at": "zone-boundary point k = (0.5, 0.5, −0.5)", "conduction_bottom_at": "Γ", "valence_spin_splitting_meV": 0, "valence_spin_splitting_coefficient_α_eV_Å": 0, "conduction_spin_splitting_meV": 0, "conduction_spin_splitting_coefficient_α_eV_Å": 0}, "ground_state": {"method": "r²SCAN", "program": "dft", "energy_above_hull_meV_per_atom": 0, "magnetic_order": "none"}, "notes_on_the_results": {"notes": ["Without the coupling, neither edge is a threefold level that lies clear of the other bands, so no split-off energy is given.", "The remaining notes are on the crystal's structure and ground state.", "The ground state's band edges weren't searched for again with spin–orbit coupling, so its gap with that may be too wide."]}, "run_times": {"this_property": ["r²SCAN+SOC single point with band energies (60 atoms, 12 k-points, with a search for the band edges over many further k-points): 43 s on 16 vCPUs (AMD EPYC)."]}}